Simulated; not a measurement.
{"formula": "Ba8SbP4", "space_group": "F-43m", "property": "magnetic ground state among collinear orders", "method": {"name": "r²SCAN+rVV10", "program": "dft", "known_error": "On insulators without a U in our tests, it told rightly whether a magnet has a net moment or is an antiferromagnet in 124 of 135, missed measured ordered moments by 0.4 μB on average, and gave an order to 9 of 22 that really have none. Its competing phases and elements may have used any of our builds. Put on one zero, their energies agreed within 0.13 meV per atom in nine of ten, but about one magnetic run in fifty ended in another state."}, "notes": ["The moments are spins alone, and a site's is that within a sphere whose radius is about 0.4 of its atom's shortest bond.", "A label such as Ba2 counts that element's sites, in the structure's order.", "The values leave out spin–orbit coupling."], "caution": "Some of these results are doubtful; see the notes after them.", "values": {"magnetic_order": "antiferromagnetic", "kind_of_order_is_decided_in_this_method": true, "net_moment_μB_per_formula_unit": 0.0, "site_moments_μB": {"Ba2": [0.02, -0.02], "Sb": [0.02, -0.02], "P": [0.01, -0.01, 0.0]}, "list_of_orders": [{"order": "the ground state's order (spins opposed in half of the Ba2–Ba2 pairs at 4.27 Å)", "energy_meV_per_magnetic_atom": -2.5}, {"order": "spins opposed in 2/3 of the Ba2–Ba2 pairs at 4.27 Å", "energy_meV_per_magnetic_atom": -2.0}, {"order": "parallel spins", "energy_meV_per_magnetic_atom": 0}]}, "structure": {"cell": {"a": 13.528}, "sites": [["Ba", "16e", 0.1414, 0.1414, 0.1414], ["Ba", "16e", 0.6117, 0.6117, 0.6117], ["Sb", "4a", 0, 0, 0], ["P", "16e", 0.3784, 0.3784, 0.3784]], "relaxed_in": "r²SCAN+rVV10", "starting_structure": "a calculated one from the Alexandria database"}, "ground_state": {"method": "r²SCAN+rVV10", "program": "dft", "energy_above_hull_meV_per_atom": 133}, "notes_on_the_results": {"notes": ["By their coarse meshes of k-points, the list's energies can be several meV off.", "Spins are parallel out to 3.16 Å, and opposed in half of the Ba2–Ba2 pairs at 4.27 Å and in none at 5.29 Å. Each spin is spread over several atoms or lies between them. The spin density's absolute value adds up to 0.98 μB per formula unit, and the moments within atomic spheres, without their signs, to 0.13. The state that counts as parallel spins has a net moment of 1.00 μB per formula unit.", "This is the lowest state found from eight collinear starts. The list's distances and energies, per magnetic atom, are from rougher runs with fewer k-points, on the structure relaxed from parallel spins. With the full k-points, and relaxed only where that promised a gain, this state lies 0.6 meV per magnetic atom below parallel spins. Relaxing this order promised next to no gain, so its structure is the one to which the parallel start relaxed. Most of the moment lies outside the spheres of the atoms that count as magnetic, so these energies aren't couplings between those atoms' spins. The list leaves out the starts that lost their opposed spins, or that were compared only on other k-points. On the structure relaxed from parallel spins, this order lies 0.6 meV per magnetic atom below them with the full k-points, and 0.6 below them with a finer mesh. The atoms that count as magnetic here are half of the Ba, all of the Sb and 1/4 of the P.", "In a separate calculation of its elastic constants at 0 K, a strain lowered the structure's energy, so it came out mechanically unstable. These values are for it undistorted. That separate calculation had parallel spins, on the nearly identical structure to which they relax."]}}